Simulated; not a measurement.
{"formula": "CsEuSiS4", "space_group": "P2_12_12_1", "property": "orbital make-up of the electronic states", "method": {"name": "r²SCAN+rVV10, with Löwdin's projections of the states", "program": "our DFT code", "known_error": "In our tests on 61 crystals, our DFT code and VASP agreed within 0.05 eV on a centre and 1 point on a share nine times in ten, but another choice of orbitals often changes a share by 10 to 60% of itself, and typically moves a centre by 0.1 eV, or by 0.3 for an early metal's d and 0.7 for a metal's p."}, "notes": ["Our DFT code projects the states on free atoms' orbitals, made orthogonal by Löwdin's method, and our own script averages over energy, so counts and shares are approximate.", "A shell's centre is the mean energy of the middle 80% of its filled states, over all its element's atoms, and its marks are the means around their 10% and 90% points. Its count includes its share of the bonds, so a formally empty shell has one too.", "Energies are from the valence-band top, and states are counted down to −12 eV, or −17 for Cs 5p, Eu 5d, Si 3p and S 3p. A shell may have gaps between its marks, so its centre is a mean and needn't be a level. Weight in a distant band can pull a mark far out, and the centre too.", "The shares of the highest filled and the lowest empty state are means over any states that are degenerate with them. Those within 0.3 eV can differ, since a flatter band nearby can outweigh that state.", "The rest of the states lies in shells that aren't named, such as most elements' outer s, or in no orbital, as between the atoms. Most metals' empty p shells aren't projected on, so their neighbours' counts and shares take in part of that weight.", "The empty d shell of Cs isn't projected on, so the other atoms' shares take in part of that weight.", "The d shell of Eu is wide enough to take in part of the neighbours' states, so its weight in the filled states can be too high.", "These states are calculated without spin–orbit coupling, which would split Cs 5p and Eu 4f.", "The remaining notes are on the crystal's structure and ground state.", "r²SCAN puts Eu's filled 4f levels too high, which narrows the gap of a compound of divalent Eu or closes it, and its volume can be 5% too small. It also binds trivalent Eu too weakly, by about 0.6 eV for each Eu atom beyond its usual error, in our test against measurement.", "Beside the open 4f shell of trivalent Ce, Eu or Yb, the gap in r²SCAN+rVV10 usually opens at the 4f levels, and was 4 to 8 times too narrow in our tests on five oxides.", "r²SCAN+rVV10 can choose the wrong magnetic order, or give one to a crystal that really has none."], "caution": "The crystal's structure or ground state is in some doubt; see the notes after the results.", "structure": {"cell": {"a": 6.466, "b": 6.761, "c": 17.56}, "sites": [["Cs", "4a", -0.0094, 0.0098, 0.0324], ["Eu", "4a", 0.2118, 0.529, 0.7254], ["Si", "4a", 0.2152, 0.0192, 0.3357], ["S", "4a", 0.0432, 0.5169, 0.0915], ["S", "4a", 0.0674, 0.7514, 0.8569], ["S", "4a", 0.1116, 0.2467, 0.8468], ["S", "4a", 0.113, 0.0689, 0.2223]], "relaxed_in": "r²SCAN+rVV10", "starting_structure": "a measured one from the Crystallography Open Database"}, "values": {"filled_shells": {"Cs 5p": {"electrons_per_atom": 6.0, "centre_eV": -7.42, "lower_mark_eV": -7.5, "upper_mark_eV": -7.0}, "Eu 5d": {"electrons_per_atom": 1.7, "centre_eV": null, "lower_mark_eV": null, "upper_mark_eV": -0.8}, "Eu 4f": {"electrons_per_atom": 6.4, "centre_eV": -0.97, "lower_mark_eV": -1.5, "upper_mark_eV": -0.5}, "Si 3p": {"electrons_per_atom": 2.2, "centre_eV": null, "lower_mark_eV": null, "upper_mark_eV": -2.9}, "S 3p": {"electrons_per_atom": 4.7, "centre_eV": -1.8, "lower_mark_eV": -4.3, "upper_mark_eV": -0.5}}, "shares_within_0.3_eV_of_the_valence_band_top_percent": {"S 3p": 71, "Eu 4f": 24, "Eu 5d": 2, "the rest": 2}, "shares_within_0.3_eV_of_the_conduction_band_bottom_percent": {"Eu 4f": 59, "S 3p": 37, "Eu 5d": 2, "the rest": 2}, "shares_of_the_highest_filled_state_percent": {"S 3p": 77, "Eu 4f": 17, "Eu 5d": 3, "the rest": 3}, "shares_of_the_lowest_empty_state_percent": {"Eu 4f": 72, "S 3p": 24, "Eu 5d": 2, "the rest": 2}, "other_spins_edge_below_the_valence_band_top_eV": 0.2, "other_spins_edge_above_the_conduction_band_bottom_eV": 3.66, "top_and_bottom_have_opposite_spins": false}, "ground_state": {"method": "r²SCAN+rVV10", "program": "our DFT code", "energy_above_hull_meV_per_atom": 0, "magnetic_order": "ferromagnetic", "kind_of_order_is_decided_in_this_method": false}, "notes_on_the_results": {"notes": ["Part of Eu 5d lies far down, among the s bands, which pull its lower mark down to −12.2 eV, and can pull its centre too, which comes out at −3.93 eV, so neither is given as a value.", "Part of Si 3p lies far down, among the s bands, which pull its lower mark down to −12.0 eV, and can pull its centre too, which comes out at −6.40 eV, so neither is given as a value.", "The highest energy at which Cs 5p holds most of the states is −7.23 eV, and the next band begins 0.90 eV above that.", "The remaining notes are on the crystal's structure and ground state.", "Learned potentials relaxed some other structures of this formula and put them higher, and DFT didn't calculate them, so one may still be lower.", "Its Eu has a moment of about 6 μB, which marks it as trivalent, or nearly so. The real trivalent ion has no moment in its ground state, since its orbital moment, which is left out here, cancels its spin. r²SCAN+rVV10 also puts its one empty majority-spin 4f level at or just above the Fermi level, which closes any real gap or makes it far too narrow.", "The magnetic order is undecided, since the lowest states are too close to rank with confidence."]}, "run_times": {"this_property": ["Our DFT code, r²SCAN+rVV10 single point with density of states (28 atoms, 75 k-points, 288-point k-mesh for the density of states, spin-polarised): 9.0 min on 16 vCPUs (AMD EPYC)."]}}